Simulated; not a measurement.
{"formula": "SrHfO3", "space_group": "I4/mcm", "property": "point defect", "of": {"defect": "Hf on Sr's site"}, "method": {"name": "HSE06 supercell at one k-point, with the atoms held where r²SCAN left them after a search in PBEsol, and corrected for its size", "program": "VASP 6.6.1, with our DFT code for the band gap and the permittivities, and pydefect 0.10.1 for the correction", "known_error": "This sort of defect wasn't checked systematically, but donors' levels deeper than 0.1 eV were 0.3 eV from measured ones on average, and anion vacancies' 0.5 eV."}, "notes": ["Charges from +2 to −2 were calculated, in a supercell of 60 atoms whose images lie 10.0 Å apart. There, at one mean-value k-point, away from Γ, VASP relaxed 19 defect structures with PBEsol, and then, with r²SCAN, the best at each charge that the defect held. A relaxation stops, often at its first step in the second functional, once it is predicted to gain under 4 meV more in the first or 8 meV in the second, and that gain is counted. One that runs out of steps may have up to 50 meV left. The size correction (after Kumagai and Oba) uses a static permittivity of 26 to 38 by axis.", "Each charge's spin was chosen in PBEsol, at a k-point that splits degenerate levels, so a higher one may be the true one. Places off the site weren't searched at a charge of +2, and so small an ion may lie lower at one. Only the nearest neighbours are listed, so longer bonds may be left out.", "The remaining notes are on the crystal's structure and ground state.", "A real form can lie above another if it is made at high pressure or temperature. DFT can also misrank two forms, as r²SCAN puts rutile above anatase, and hcp Co above bcc.", "The gap in r²SCAN is typically 20 to 30% too narrow, by our tests.", "With spin–orbit coupling a gap in r²SCAN is usually too narrow, so it needn't be nearer the real one than the gap without."], "caution": "Some of these results are doubtful; see the notes after them.", "structure": {"cell": {"a": 5.742, "c": 8.295}, "sites": [["Sr", "4b", 0, 0.5, 0.25], ["Hf", "4c", 0, 0, 0], ["O", "4a", 0, 0, 0.25], ["O", "8h", 0.1958, 0.6958, 0]], "relaxed_in": "r²SCAN", "starting_structure": "a calculated one from the Materials Project"}, "values": {"host_band_gap_eV": 5.72, "stable_charges": [2, 1, 0, -1, -2], "transition_levels": [{"charges": "+2/+1", "above_valence_band_eV": 4.82, "below_conduction_band_eV": 0.91}, {"charges": "+1/0", "above_valence_band_eV": 5.29, "below_conduction_band_eV": 0.43}, {"charges": "0/-1", "above_valence_band_eV": 5.32, "below_conduction_band_eV": 0.41}, {"charges": "-1/-2", "above_valence_band_eV": 5.43, "below_conduction_band_eV": 0.3}]}, "ground_state": {"method": "r²SCAN", "program": "our DFT code", "energy_above_hull_meV_per_atom": 7, "magnetic_order": "none"}, "notes_on_the_results": {"notes": ["The perfect crystal gains by a distortion that a defect or a carrier set off in another calculation, so it is probably unstable at 0 K, and these numbers are for the undistorted form.", "VASP then ran HSE06 on five of the defect's structures and on the perfect cell, with the atoms held. Those are the states that were stable in r²SCAN or might become so, and the hybrid hasn't tested any other charge. The valence-band top is the perfect cell's highest level, moved by r²SCAN's step from its k-point to the true top, and the gap of 5.7 eV is HSE06's by our DFT code. These values leave out spin–orbit coupling, which narrows the ground state's gap by 0.12 eV.", "As the Fermi level rises through the gap, the defect's charge goes from +2 to +1, then 0, then −1, then −2. (+2/+1) lies 4.82 eV above the valence-band top and 0.91 eV below the conduction-band bottom. (+1/0) lies 5.29 eV above the valence-band top and 0.43 eV below the conduction-band bottom. (0/−1) lies 5.32 eV above the valence-band top and 0.41 eV below the conduction-band bottom. (−1/−2) lies 5.43 eV above the valence-band top and 0.30 eV below the conduction-band bottom.", "Counting from the valence-band top, the study from r²SCAN's energies, in the same gap, has (+2/+1) at 4.83 eV; (+1/0) at 5.25 eV; (0/−1) at 5.31 eV; (−1/−2) at 5.44 eV.", "At a charge of +2, it has 6 O at 2.13 to 2.26 Å, where Sr had 8 O at 2.61 to 2.87 Å (of which 2 O are now 3.55 Å away), and lies 0.4 Å off the site, and one O atom has moved 0.8 Å towards the defect's site. At a charge of +1, with one unpaired electron and 83% of the atoms' spin on one Hf, it has 6 O at 2.11 to 2.38 Å, where Sr had 8 O at 2.61 to 2.87 Å (of which 3 O are now 3.68 to 3.78 Å away), and lies 0.9 Å off the site. At a charge of 0, with two unpaired electrons and 71% of the atoms' spin on one Hf, it has 6 O at 2.20 to 2.42 Å, where Sr had 8 O at 2.61 to 2.87 Å (of which 3 O are now 3.72 to 3.84 Å away), and lies 1.0 Å off the site. At a charge of −1, with one unpaired electron and 79% of the atoms' spin on one Hf, it has 5 O at 2.25 to 2.36 Å, where Sr had 8 O at 2.61 to 2.87 Å (of which 4 O are now 3.08 to 3.99 Å away), and lies 1.2 Å off the site. At a charge of −2, it has 4 O at 2.20 to 2.25 Å, where Sr had 8 O at 2.61 to 2.87 Å (of which 5 O are now 3.26 to 4.06 Å away), and lies 1.3 Å off the site.", "Where Hf has a partly filled d or f shell, its levels are less sure, since its structures and spins are r²SCAN's, and a hybrid too can misplace such a shell. That near the conduction-band bottom, and at so high a charge, (−1/−2) may not lie in the gap at all, given the error of the correction for the cell's size.", "The charges 0 and −1 are stable by 0.05 eV at most, which is within this method's error, so they may not all be stable. HSE06 often makes so wide a gap too narrow, by a few tenths of an eV or, in the widest, by over 2 eV, so levels may lie further from one edge or both than is given, and one just inside the true gap may be missed.", "The remaining notes are on the crystal's structure and ground state.", "The crystal lies 7 meV per atom above another structure of this formula, one from the Materials Project in space group Pnma."]}, "run_times": {"this_property": ["Our DFT code, HSE06 single point with band energies (10 atoms, 75 k-points, bands at 2 k-points): 29 s on 16 vCPUs (AMD EPYC).", "Our DFT code, r²SCAN single point with band energies (10 atoms, 5×5×5 k-mesh, bands at 4 k-points): 9 s on 4 vCPUs (AMD EPYC).", "Our DFT code, r²SCAN DFPT Γ-point phonons, permittivity and Born charges with their ground state (10 atoms, 75 k-points, further k-points of its own for the field's response): 50 s on 4 vCPUs (Intel Xeon 6975P-C).", "pydefect, finite-size charge corrections, 21 runs: 1 to 3 s each on 4 vCPUs, summing to 47 s.", "Its runs, timed or not, include those on the perfect crystal, and the semilocal search for the defect's structures."]}}